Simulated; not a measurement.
{"formula": "RbKNp2Cl8", "space_group": "P-1", "property": "magnetic ground state among collinear orders", "method": {"name": "r²SCAN+rVV10", "program": "dft", "known_error": "On compounds of Ce, Yb and the actinides in our tests, it told rightly whether a magnet has a net moment or is an antiferromagnet in 29 of 41, and gave moments to 30 of 43 that have no magnetic order."}, "notes": ["The moments are spins alone, and a site's is that within a sphere whose radius is about 0.4 of its atom's shortest bond.", "The values with spin–orbit coupling rest on a further run, with no atom moved and the spins started along c. All the others leave it out. A small change in an actinide's spin doesn't show that the coupling matters little.", "A partly filled 5f shell has several states in r²SCAN, and a calculation can end in one that is up to 0.1 eV per atom above the lowest, with another gap and another ranking of the magnetic orders.", "The moments on neptunium are the spins alone, without the orbital moment, which opposes the spin and is usually as large or larger. The real moments on neptunium, and their order, may be quite different, or they may vanish.", "r²SCAN puts the filled 5f levels of neptunium too high and the empty ones too low, so the real gap may be much wider than r²SCAN's, as it was by 1.5 to 2 eV in our tests of three dioxides.", "With spin–orbit coupling a gap in r²SCAN+rVV10 is usually too narrow, so it needn't be nearer the real one than the gap without."], "caution": "Some of these results are doubtful; see the notes after them.", "values": {"magnetic_order": "antiferromagnetic", "kind_of_order_is_decided_in_this_method": false, "net_moment_μB_per_formula_unit": 0.0, "site_moments_μB": {"Np": [3.67, -3.67]}, "with_spin_orbit": {"sizes_of_spin_moments_μB": {"Np": 3.54}}, "without_it_on_the_same_k_points": {"sizes_of_spin_moments_μB": {"Np": 3.67}}, "list_of_orders": [{"order": "the ground state's order (spins opposed in all of the Np–Np pairs at 4.44 Å, none at 4.78 Å, none at 5.26 Å and all at 8.37 Å)", "energy_meV_per_magnetic_atom": -1.0}, {"order": "spins opposed in all of the Np–Np pairs at 4.44 Å, none at 4.78 Å, none at 5.26 Å and none at 8.37 Å", "energy_meV_per_magnetic_atom": -0.7}, {"order": "parallel spins", "energy_meV_per_magnetic_atom": 0}, {"order": "spins opposed in none of the Np–Np pairs at 4.44 Å, none at 4.78 Å, none at 5.26 Å and all at 8.37 Å", "energy_meV_per_magnetic_atom": 0.0}]}, "structure": {"cell": {"a": 5.258, "b": 8.378, "c": 9.094, "alpha": 74.92, "beta": 113.78, "gamma": 97.28}, "sites": [["Rb", "1a", 0, 0, 0], ["K", "1b", 0, 0, 0.5], ["Np", "2i", 0.5799, 0.5039, 0.2581], ["Cl", "2i", 0.4152, 0.1844, 0.3323], ["Cl", "2i", 0.3615, 0.1619, 0.7786], ["Cl", "2i", 0.1737, 0.5557, 0.3807], ["Cl", "2i", 0.2294, 0.626, 0.9325]], "relaxed_in": "r²SCAN+rVV10", "starting_structure": "a calculated one from the Alexandria database"}, "ground_state": {"method": "r²SCAN+rVV10", "program": "dft", "energy_above_hull_meV_per_atom": 75}, "notes_on_the_results": {"notes": ["By their coarse meshes of k-points, the list's energies can be several meV off.", "The crystal's relaxation moved far from the starting structure.", "The magnetic order is undecided, since the lowest states are too close to rank with confidence. One of them has a net moment of 8.0 μB per formula unit, and the values are for another. Spins are opposed in all of the Np–Np pairs at 4.44 Å and in none at 4.78 Å. The spins form (001) layers 3.9 to 4.2 Å apart, two up and two down.", "This is the lowest state found from 21 collinear starts. The list's distances and energies, per Np, are from rougher runs with fewer k-points, on the structure relaxed from parallel spins. With the full k-points, and relaxed only where that promised a gain, this state lies 0.3 meV per Np below parallel spins. Relaxing this order promised next to no gain, so its structure is the one to which the parallel start relaxed. The gap depends on the order: in r²SCAN+rVV10 and on the same k-points, another state, with a net moment of 8.0 μB per formula unit, has a gap that is 0.07 eV narrower. In the rougher runs, an opposed order at +1.4 meV per Np has a gap in r²SCAN+rVV10 that is 0.12 eV wider than parallel spins'. The list leaves out further states, from +0.2 up."]}}